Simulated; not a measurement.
{"formula": "La2CoSi3", "space_group": "Fmmm", "property": "magnetic moments under pressure", "method": {"name": "r²SCAN, from cells of slightly less and more volume with the shape and atoms relaxed, at 0 K", "program": "dft", "known_error": "In our tests of r²SCAN on three strongly magnetic metals, the net moment's fall with pressure was within 12% of the measured one in two of them, but three times too small in YFe₂, and in 29 crystals whose d ln m/d ln V was 1 or more, another meta-GGA found no magnetic order in half, and typically differed by a factor of two in the rest."}, "notes": ["The remaining notes are on the crystal's structure and ground state.", "r²SCAN puts the magnetic metals Cr, Fe and Co too low in energy beside many of their compounds, so one that has been made can seem unstable, most of all where that element is among its competing phases."], "caution": "The crystal's structure or ground state is in some doubt; see the notes after the results.", "structure": {"cell": {"a": 8.189, "b": 8.838, "c": 14.124}, "sites": [["La", "8f", 0.25, 0.25, 0.25], ["La", "8h", 0, 0.2488, 0], ["Co", "8i", 0, 0, 0.163], ["Si", "8i", 0, 0, 0.3269], ["Si", "16n", 0.244, 0, 0.0857]], "relaxed_in": "r²SCAN", "starting_structure": "a calculated one from the Alexandria database"}, "values": {"log_moment_slope_with_log_volume": 1.92, "hydrostatic_bulk_modulus_GPa": 88.2}, "ground_state": {"method": "r²SCAN", "program": "dft", "energy_above_hull_meV_per_atom": 11, "magnetic_order": "antiferromagnetic"}, "notes_on_the_results": {"notes": ["With 2% less and more volume (steps of 0.02 in ln V), and the shape and atoms relaxed, in the same magnetic order, the pressure changes by +1.82 and −1.71 GPa, which is a bulk modulus of 88.2 GPa. Each 1% of volume changes a by 0.28%, b by 0.43% and c by 0.29%.", "The integral of the spin density's size, which is 0.31 μB per atom, changes by −4.35% when squeezed and by +3.35% when stretched, so d ln m/d ln V is 1.92.", "The remaining notes are on the crystal's structure and ground state.", "The crystal lies 11 meV per atom above another structure of this formula, one built by analogy in space group P6/mmm.", "Only some starts reach its moments, and DFT often gives such a metal moments that the real one lacks, so this one's may not be real.", "In its magnetic order, a distortion strains the crystal by up to 0.2% and shifts atoms by up to 0.04 Å, which is averaged out in the structure that is given."]}, "run_times": {"this_property": ["r²SCAN relaxation in a fixed cell, 9 runs (24 atoms, 192 k-points, spin-polarised): from 2.6 min (1 step) to 8.9 min (6 steps) on 16 vCPUs (Intel Xeon), summing to 49 min."]}}